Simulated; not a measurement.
{"formula": "CaCuP", "space_group": "P6_3/mmc", "property": "point defect", "of": {"defect": "P vacancy"}, "method": {"name": "r²SCAN supercell at one k-point, searched from several starting structures in PBEsol, corrected for its size, and set against HSE06's band edges", "program": "VASP 6.6.1, with our DFT code for the band edges and the permittivity, and pydefect 0.10.1 for the correction", "known_error": "Seven anion vacancies' levels were 0.6 eV from measured ones on average; formation energies were 0.5 eV off for Schottky and Frenkel pairs, nearly all in halides, and a like calculation of neutral oxygen vacancies was 0.8 eV off; those tests had no host whose gap r²SCAN closes."}, "notes": ["Charges from +3 to +1 were calculated, in a supercell of 48 atoms whose images lie 10.5 Å apart. There, at one mean-value k-point, away from Γ, VASP relaxed six defect structures with PBEsol, and then, with r²SCAN, the best at each charge that the defect held. A relaxation stops, often at its first step in the second functional, once it is predicted to gain under 4 meV more in the first or 8 meV in the second, and that gain is counted. One that runs out of steps may have up to 50 meV left. The size correction (after Kumagai and Oba) uses a static permittivity of 16.1 to 19.3 by axis, from our DFT code's perturbation theory with r²SCAN. That functional gives this crystal next to no gap, so the permittivity is a rough one, from a coarse k-mesh that avoids the points of high symmetry, and with the response to a field in HSE06."], "caution": "Some of these results are doubtful; see the notes after them.", "values": {"host_band_gap_eV": 0.41, "stable_charges": [1, 0], "further_charges_may_be_stable": true, "transition_levels": [{"charges": "+1/0", "above_valence_band_eV": 0.38, "below_conduction_band_eV": 0.03, "kind": "shallow donor"}], "formation_energy_with_fermi_level_at_valence_band_top_eV": {"+1": 1.83, "0": 2.21}, "formation_energy_with_fermi_level_in_mid_gap_eV": 2.04, "growth_for_these_energies": {"favours_the_defect": "most", "chemical_potentials_from_elements_at_0_K_eV": {"P": -2.3}, "in_equilibrium_with": ["solid CaCu₅ from the Materials Project", "solid Ca₃P₂ from OQMD"]}, "opposite_growth": {"chemical_potentials_from_elements_at_0_K_eV": {"P": -0.17}, "in_equilibrium_with": ["solid Ca₅P₈ from the Materials Project", "solid Ca₂Cu₃P₄ from OQMD"], "adds_to_formation_energy_eV": 2.13}}, "structure": {"cell": {"a": 4.01, "c": 7.895}, "sites": [["Ca", "2a", 0, 0, 0], ["Cu", "2c", "1/3", "2/3", 0.25], ["P", "2d", "1/3", "2/3", 0.75]], "relaxed_in": "r²SCAN", "starting_structure": "a calculated one from the Materials Project"}, "ground_state": {"method": "r²SCAN", "program": "our DFT code", "energy_above_hull_meV_per_atom": 0, "magnetic_order": "none"}, "notes_on_the_results": {"notes": ["Aligned by the mean electrostatic potential, HSE06's valence-band top lies 0.32 eV below r²SCAN's, and its conduction-band bottom 0.12 eV above r²SCAN's, whose bands overlap by 0.03 eV with the supercell's settings. Since its bands meet or nearly do, r²SCAN's edges needn't be the same states as HSE06's, so whatever rests on them is rough. Unless it is said below, a deep level stays put while those edges move, so its depth changes by that edge's shift.", "The level (+1/0) is shallow: no supercell had that charge, and a hydrogen-like model with a calculated band mass of 0.75 free-electron masses binds it by roughly 0.035 eV.", "At a charge of +1, its 3 nearest Cu (at first 2.32 Å away) move about 0.1 Å outwards.", "No run was made at a charge of 0, so a deeper state there isn't ruled out. No run was made at a negative charge, since the search stops where PBEsol shows no level of the defect's own for more electrons, so such a state isn't ruled out.", "With the Fermi level at the valence-band top, the formation energy is 2.86 eV at a charge of +2. By these runs that charge is never stable, and in a larger cell the defect may not keep it.", "With so narrow a gap in r²SCAN the bands are far from parabolic, so the band mass is rough, and so is a shallow level's depth.", "The remaining notes are on the crystal's structure and ground state.", "The ground state's bands, in r²SCAN, touch or overlap only slightly, and that functional can close a real gap."]}, "run_times": {"this_property": ["Our DFT code, r²SCAN single point (6 atoms, 108 k-points): 5 s on 4 vCPUs (AMD EPYC).", "Our DFT code, HSE06 single point with band energies (6 atoms, 196 k-points, bands at 2 k-points): 32 s on 16 vCPUs (AMD EPYC).", "Our DFT code, r²SCAN single point with band energies (6 atoms, 196 k-points, bands at 4 k-points): 7 s on 4 vCPUs (AMD EPYC).", "Our DFT code, r²SCAN DFPT permittivity and Born charges with their ground state (6 atoms, 108 k-points): 2.4 min on 4 vCPUs (AMD EPYC).", "Our DFT code, HSE06 DFPT permittivity and Born charges with their ground state (6 atoms, 108 k-points): 12 min on 16 vCPUs (AMD EPYC).", "Our DFT code, r²SCAN DFPT Γ-point phonons with their ground state (6 atoms, 108 k-points): 7.9 min on 4 vCPUs (AMD EPYC).", "pydefect, finite-size charge corrections, 8 runs: 2 to 3 s each on 4 vCPUs (AMD EPYC), summing to 19 s.", "Its runs, timed or not, include those on the perfect crystal, and any on an element, but not those behind its hull of competing phases."]}}